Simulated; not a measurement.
{"formula": "Na2IrO3", "space_group": "C2/m", "property": "relaxed structure and ground state", "method": {"name": "RPBE", "program": "dft", "in_general": "The crystal is relaxed with density functional theory in a plane-wave PAW code, using RPBE, a GGA functional, with spin. DFT starts from a learned potential's guess (PET-MAD or PET-OMat) where that lies near the starting structure, and from the starting structure too where the guess goes far. A few collinear magnetic orders are tried wherever a moment survives, and the relaxation keeps the starting symmetry unless such an order lowers it. All this is at 0 K, for perfectly ordered crystals, without zero-point energy, spin–orbit coupling, a Hubbard U or long-range dispersion forces.", "caveats": ["The ground state's runs didn't search the filling of the open d or f shell, so a state of lower energy, perhaps with a gap, may have been missed."]}, "caution": "Some of these results are doubtful; see the notes after them.", "values": {"volume_Å3_per_atom": 12.18, "density_g_per_cm3": 6.5, "formation_energy_eV_per_atom": -1.056, "band_gap_eV": 0.0, "magnetic_order": "antiferromagnetic", "net_spin_moment_μB_per_formula_unit": 0.0, "largest_atomic_spin_moment_μB": 0.45}, "structure": {"cell": {"a": 5.59, "b": 9.67, "c": 5.737, "beta": 109.46}, "sites": [["Na", "2a", 0, 0, 0], ["Na", "2d", 0, 0.5, 0.5], ["Na", "4g", 0, 0.3384, 0], ["Ir", "4h", 0, 0.1669, 0.5], ["O", "4i", 0.1981, 0, 0.7036], ["O", "8j", 0.2455, 0.1863, 0.2995]], "relaxed_in": "RPBE", "starting_structure": "a calculated one from the Materials Project", "before_relaxation": {"space_group": "C2/m", "cell": {"a": 5.477, "b": 9.47, "c": 5.533, "beta": 109.67}, "sites": [["Na", "2a", 0, 0, 0], ["Na", "2d", 0, 0.5, 0.5], ["Na", "4g", 0, 0.3405, 0], ["Ir", "4h", 0, 0.1669, 0.5], ["O", "4i", 0.204, 0, 0.709], ["O", "8j", 0.2453, 0.1843, 0.2928]]}}, "notes_on_the_results": {"notes": ["Relaxed Na₂IrO₃: space group C2/m, 12 atoms in the primitive cell, 12.18 Å³ per atom, 6.50 g/cm³", "Neighbours: Na1 has 6 O (2 at 2.32 and 4 at 2.55 Å) [NaO₆ octahedron, uneven bonds, angles 78 to 102°]. Na2 has 6 O at 2.35 Å [NaO₆ octahedron, angles 80 to 100°]. Na3 has 6 O (2 at 2.33, 2 at 2.50 and 2 at 2.58 Å) [NaO₆ octahedron, uneven bonds, angles 77 to 103°]. Ir has 6 O (4 at 2.07 and 2 at 2.08 Å) [IrO₆ octahedron, angles 78 to 95°]. O1 has 2 Ir at 2.08 Å (102° apart) and 4 Na (1 at 2.32, 1 at 2.35 and 2 at 2.50 Å). O2 has 2 Ir at 2.07 Å (102° apart) and 4 Na at 2.33 to 2.58 Å. The shortest Na–Na distance is 3.13 Å, Na–Ir 3.22 Å and Ir–Ir 3.22 Å.", "Formation energy: −1.056 eV per atom, from bcc Na (space group Im-3m), fcc Ir (space group Fm-3m) and O₂ molecules.", "Magnetism: undecided, since the lowest states are too close to rank with confidence. One has a net moment of 1.0 μB per formula unit, and the results here are for another, which is antiferromagnetic, with no net moment. Spins are parallel out to 5.59 Å, and opposed in all of the Ir–Ir pairs at 5.71 Å and in all at 5.74 Å. The spins form alternating (001) layers, 5.4 Å apart. The moments within atomic spheres, whose radii are about 0.4 of each atom's shortest bond and so grow with it, are Ir ±0.45, O1 ±0.10, O2 ±0.11 μB.", "This is the lowest state found from 14 collinear starts. On the structure relaxed from parallel spins, rougher runs with fewer k-points give the states these energies in meV per Ir, by the share of Ir–Ir pairs that are opposed: this order (none at 3.23 Å and all at 5.71 Å), −0.7; parallel, 0; 1/3 at 3.23 Å and all at 5.71 Å, +23; 1/3 at 3.23 Å and none at 5.71 Å, +24. With the full k-points, and relaxed only where that promised a gain, this state lies 1.1 meV per Ir below parallel spins. Relaxing this order promised next to no gain, so its structure is the one to which the parallel start relaxed. The list leaves out further states, from +25 up.", "Band gap (RPBE): none, or under 0.05 eV, as the valence and conduction bands touch or nearly do. The density of states at the Fermi level, averaged over about 0.1 eV, is 0.29 per eV per atom."]}, "run_times": {"this_calculation": ["RPBE single point, 9 runs (12 atoms): from 5 s (135 k-points, light settings) to 10 s (160 k-points, spin-polarised, light settings) on 4 vCPUs (AMD EPYC), summing to 73 s.", "RPBE single point, 13 runs (spin-polarised): from 4 s (24 atoms, 80 k-points, light settings) to 14 s (24 atoms, 324 k-points) on 16 vCPUs (AMD EPYC), summing to 1.8 min.", "RPBE relaxation (12 atoms, 288 k-points, spin-polarised, 7 steps): 12 s on 16 vCPUs (AMD EPYC).", "RPBE single point (12 atoms, 135 k-points, spin-polarised, light settings): 57 s on 4 vCPUs (AMD EPYC).", "RPBE single point (12 atoms, 135 k-points, spin-polarised, light settings): 14 s on 16 vCPUs (AMD EPYC).", "RPBE single point with band energies, 3 runs (24 atoms, 324 k-points, spin-polarised): from 19 s (bands at 22 k-points) to 61 s (bands at 247 k-points) on 16 vCPUs, summing to 1.7 min.", "Together these used 71 vCPU-minutes."]}}